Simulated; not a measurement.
{"formula": "La2Hf2O7", "space_group": "Fd-3m", "property": "formation and cohesive energy", "units": {"formation energy": "eV per atom", "cohesive energy": "eV per atom"}, "notes": ["These energies are for 0 K, without zero-point motion, and without spin–orbit coupling unless their method names it.", "The starting structure is a calculated one from the Materials Project, with 22 atoms in the primitive cell.", "A method without structure_from relaxed the crystal itself. Its time sums all of its runs on this crystal, with any search of magnetic orders. A method with structure_from starts from that ground state, whose runs its time leaves out, and so does one with relaxed_again_from, which then relaxes the crystal by its own method. Runs on elements and free atoms, which many crystals share, are mostly left out too. Machines differ, so like runs' times can differ severalfold. K-points are counted before symmetry."], "notes_on_several_methods": [{"methods": ["r²SCAN", "r²SCAN+rVV10", "r²SCAN+rVV10, corrected for spin–orbit coupling", "r²SCAN, corrected for spin–orbit coupling"], "note": "In tests, the formation energies of hafnium's oxides and nitrides differed by up to 0.07 eV per atom between programs that used the same functional."}], "calculated": {"the local density approximation": [{"method": "LDA", "program": "our DFT code", "notes": ["Its PAW files were made for PBE, and in tests two programs' LDA formation energies typically differed by 0.01 eV per atom, and by 0.02 in oxides."], "values": {"formation energy": -3.879}, "vCPU_hours": 0.078, "longest_run": "Our DFT code, LDA single point with band energies (22 atoms, 3×3×3 k-mesh, bands at 20 k-points): 17 s on 4 vCPUs (Intel Xeon)"}], "GGAs": [{"method": "BLYP", "program": "our DFT code", "values": {"formation energy": -3.701}, "vCPU_hours": 0.1, "longest_run": "Our DFT code, BLYP single point with band energies (22 atoms, 3×3×3 k-mesh, bands at 21 k-points): 18 s on 4 vCPUs (Intel Xeon)"}, {"method": "PBE", "program": "our DFT code", "values": {"formation energy": -3.528}, "vCPU_hours": 0.094, "longest_run": "Our DFT code, PBE single point with band energies (22 atoms, 3×3×3 k-mesh, bands at 21 k-points): 16 s on 4 vCPUs (Intel Xeon)"}, {"method": "PBEsol", "program": "our DFT code", "values": {"formation energy": -3.602}, "vCPU_hours": 0.08, "longest_run": "Our DFT code, PBEsol single point with band energies (22 atoms, 3×3×3 k-mesh, bands at 20 k-points): 17 s on 4 vCPUs (Intel Xeon)"}, {"method": "revPBE", "program": "our DFT code", "values": {"formation energy": -3.372}, "vCPU_hours": 0.1, "longest_run": "Our DFT code, revPBE relaxation (22 atoms, 3×3×3 k-mesh, 6 steps): 17 s on 4 vCPUs (Intel Xeon)"}, {"method": "RPBE", "program": "our DFT code", "values": {"formation energy": -3.36}, "vCPU_hours": 0.1, "longest_run": "Our DFT code, RPBE single point with band energies (22 atoms, 3×3×3 k-mesh, bands at 21 k-points): 19 s on 4 vCPUs (Intel Xeon)"}], "GGAs with dispersion forces": [{"method": "BEEF-vdW", "program": "VASP 6.6.1", "values": {"formation energy": -3.588}}, {"method": "optB86b-vdW", "program": "VASP 6.6.1", "values": {"formation energy": -3.745}}, {"method": "optB88-vdW", "program": "VASP 6.6.1", "values": {"formation energy": -3.847}}, {"method": "PBE+D3", "program": "our DFT code", "values": {"formation energy": -3.595}, "vCPU_hours": 0.094, "longest_run": "Our DFT code, PBE+D3 single point with band energies (22 atoms, 3×3×3 k-mesh, bands at 21 k-points): 16 s on 4 vCPUs (Intel Xeon)"}, {"method": "rev-vdW-DF2", "program": "VASP 6.6.1", "values": {"formation energy": -3.735}}, {"method": "revPBE+D3", "program": "our DFT code", "values": {"formation energy": -3.509}, "vCPU_hours": 0.099, "longest_run": "Our DFT code, revPBE+D3 single point (22 atoms, 3×3×3 k-mesh, spin-polarised): 15 s on 4 vCPUs (Intel Xeon)"}, {"method": "rVV10", "program": "VASP 6.6.1", "values": {"formation energy": -3.767}}, {"method": "vdW-DF-cx", "program": "VASP 6.6.1", "values": {"formation energy": -3.677}}, {"method": "vdW-DF2", "program": "VASP 6.6.1", "values": {"formation energy": -3.928}}, {"method": "vdW-DF3-opt2", "program": "VASP 6.6.1", "values": {"formation energy": -3.771}}], "meta-GGAs": [{"method": "LAK", "program": "VASP 6.6.1", "values": {"formation energy": -3.884}, "notes_on_the_results": {"notes": ["Its formation energy is from double hcp La (space group P6_3/mmc, antiferromagnetic in LAK, unlike the real metal), hcp Hf (space group P6_3/mmc) and O₂ molecules."]}}, {"method": "MS2", "program": "VASP 6.6.1", "values": {"formation energy": -3.627}}, {"method": "revTPSS", "program": "VASP 6.6.1", "notes": ["In our tests this functional took one or more elements, which it isn't run on, to energies that seem too low by over 0.1 eV per atom. A compound could do the same."], "values": {"formation energy": -3.569}}, {"method": "r²SCAN", "program": "our DFT code", "values": {"formation energy": -3.848, "cohesive energy": 7.53}, "vCPU_hours": 0.11, "longest_run": "Our DFT code, r²SCAN single point (22 atoms, 5×5×5 k-mesh): 32 s on 4 vCPUs (AMD EPYC 7R43)"}, {"method": "r²SCAN+D3", "program": "our DFT code", "values": {"formation energy": -3.883}, "vCPU_hours": 0.12, "longest_run": "Our DFT code, r²SCAN+D3 single point with band energies (22 atoms, 3×3×3 k-mesh, bands at 21 k-points): 21 s on 4 vCPUs (Intel Xeon)"}, {"method": "r²SCAN+D4", "program": "our DFT code", "values": {"formation energy": -3.899}, "vCPU_hours": 0.11, "longest_run": "Our DFT code, r²SCAN+D4 single point (22 atoms, 3×3×3 k-mesh, spin-polarised): 19 s on 4 vCPUs (Intel Xeon)"}, {"method": "r²SCAN+rVV10", "program": "our DFT code", "values": {"formation energy": -3.901, "cohesive energy": 7.7}, "vCPU_hours": 0.19, "longest_run": "Our DFT code, r²SCAN+rVV10 single point (22 atoms, 3×3×3 k-mesh, spin-polarised): 19 s on 4 vCPUs (Intel Xeon)"}, {"method": "SCAN", "program": "VASP 6.6.1", "values": {"formation energy": -3.856}}, {"method": "r²SCAN+rVV10, corrected for spin–orbit coupling", "program": "our DFT code", "structure_from": "r²SCAN+rVV10", "spin_orbit_shift_from": {"formation energy": "r²SCAN+rVV10+SOC in our DFT code"}, "values": {"formation energy": -3.899}, "vCPU_hours": 0.049, "longest_run": "Our DFT code, r²SCAN+rVV10+SOC single point with band energies (22 atoms, 3×3×3 k-mesh, bands at 8 k-points): 11 s on 16 vCPUs (AMD EPYC)"}, {"method": "r²SCAN, corrected for spin–orbit coupling", "program": "our DFT code", "structure_from": "r²SCAN", "spin_orbit_shift_from": {"formation energy": "r²SCAN+SOC in our DFT code"}, "values": {"formation energy": -3.846}, "vCPU_hours": 0.062, "longest_run": "Our DFT code, r²SCAN+SOC single point with band energies (22 atoms, 3×3×3 k-mesh, bands at 8 k-points): 14 s on 16 vCPUs (AMD EPYC)"}], "hybrid functionals": [{"method": "B3LYP", "program": "our DFT code", "values": {"formation energy": -3.886}, "vCPU_hours": 0.33, "longest_run": "Our DFT code, r²SCAN single point (22 atoms, 5×5×5 k-mesh): 32 s on 4 vCPUs (AMD EPYC 7R43)"}, {"method": "HSE06", "program": "our DFT code", "values": {"formation energy": -3.685}, "vCPU_hours": 0.31, "longest_run": "Our DFT code, r²SCAN single point (22 atoms, 5×5×5 k-mesh): 32 s on 4 vCPUs (AMD EPYC 7R43)"}, {"method": "HSE06+D3", "program": "our DFT code", "values": {"formation energy": -3.747}, "vCPU_hours": 0.33, "longest_run": "Our DFT code, HSE06+D3 relaxation (22 atoms, 2×2×2 k-mesh, 6 steps): 23 s on 16 vCPUs (AMD EPYC)"}, {"method": "HSEsol", "program": "our DFT code", "values": {"formation energy": -3.766}, "vCPU_hours": 1.1, "longest_run": "Our DFT code, HSEsol single point with band energies (22 atoms, 16 k-points, bands at 1 k-point): 1.8 min on 16 vCPUs (Intel Xeon)"}, {"method": "PBE0", "program": "our DFT code", "values": {"formation energy": -3.712}, "vCPU_hours": 0.47, "longest_run": "Our DFT code, PBE0 relaxation (22 atoms, 2×2×2 k-mesh, 4 steps): 54 s on 16 vCPUs (Intel Xeon)"}, {"method": "r²SCAN0", "program": "our DFT code", "values": {"formation energy": -3.927}, "vCPU_hours": 0.36, "longest_run": "Our DFT code, r²SCAN single point (22 atoms, 5×5×5 k-mesh): 32 s on 4 vCPUs (AMD EPYC 7R43)"}, {"method": "r²SCANh", "program": "our DFT code", "values": {"formation energy": -3.881}, "vCPU_hours": 0.32, "longest_run": "Our DFT code, r²SCAN single point (22 atoms, 5×5×5 k-mesh): 32 s on 4 vCPUs (AMD EPYC 7R43)"}, {"method": "HSE06, corrected for spin–orbit coupling", "program": "our DFT code", "structure_from": "HSE06", "spin_orbit_shift_from": {"formation energy": "r²SCAN+SOC in our DFT code"}, "values": {"formation energy": -3.684}, "vCPU_hours": 1.5, "longest_run": "Our DFT code, HSE06+SOC single point with band energies (22 atoms, 16 k-points, bands at 1 k-point): 2.8 min on 32 vCPUs (Intel Xeon)"}]}, "without_a_value": [{"methods": ["AM05 in VASP"], "why": "It ran, and gave no value of this that we count. Its report says: Elemental O couldn't be calculated in AM05, so there is no formation energy."}, {"methods": ["r²SCAN-L in VASP"], "why": "Our set-up doesn't run it."}, {"methods": ["OFR2 in VASP"], "why": "Our set-up doesn't run it."}]}